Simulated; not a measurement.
{"formula": "VPd14Zn", "space_group": "P4/mmm", "property": "orbital make-up of the electronic states", "method": {"name": "r²SCAN, with Löwdin's projections of the states", "program": "our DFT code", "known_error": "In our tests on 61 crystals, our DFT code and VASP agreed within 0.05 eV on a centre and 1 point on a share nine times in ten, but another choice of orbitals often changes a share by 10 to 60% of itself, and typically moves a centre by 0.1 eV, or by 0.3 for an early metal's d and 0.7 for a metal's p."}, "notes": ["Our DFT code projects the states on free atoms' orbitals, made orthogonal by Löwdin's method, and our own script averages over energy, so counts and shares are approximate.", "A shell's centre is the mean energy of the middle 80% of its filled states, over all its element's atoms, and its marks are the means around their 10% and 90% points. Its count includes its share of the bonds, so a formally empty shell has one too.", "In our tests against measurement (in arXiv:1505.05245 and arXiv:2007.11150), r²SCAN put the d states of Zn and Cd 1.6 to 3.2 eV too high.", "Energies are from the Fermi level, and states are counted down to −12 eV, or −17 for V 3d and Zn 3d. A shell may have gaps between its marks, so its centre is a mean and needn't be a level. Weight in a distant band can pull a mark far out, and the centre too.", "Densities of states are of both spins, and are converged to about 5%, except beside narrow peaks and in dips. Those at the Fermi level are averaged over about 0.1 eV, so beside a steep edge they take in its tail.", "The rest of the states lies in shells that aren't named, such as most elements' outer s, or in no orbital, as between the atoms. Most metals' empty p shells aren't projected on, so their neighbours' counts and shares take in part of that weight.", "The remaining notes are on the crystal's structure and ground state.", "r²SCAN can give a metal moments that are too large, or that the real one lacks, and can choose the wrong order."], "values": {"filled_shells": {"V 3d": {"electrons_per_atom": 3.6, "centre_eV": -2.1, "lower_mark_eV": -4.6, "upper_mark_eV": -0.2}, "Pd 4d": {"electrons_per_atom": 9.3, "centre_eV": -2.67, "lower_mark_eV": -4.7, "upper_mark_eV": -0.6}, "Zn 3d": {"electrons_per_atom": 10.0, "centre_eV": -7.0, "lower_mark_eV": -7.1, "upper_mark_eV": -6.4}}, "states_at_the_fermi_level_per_eV_per_atom": 1.08, "mean_states_per_eV_per_atom_in_ranges_from_the_fermi_level": {"−1.5 to 0 eV": 1.56, "−0.3 to 0 eV": 1.41, "0 to 0.3 eV": 0.88, "0 to 1.5 eV": 0.5}, "shares_at_the_fermi_level_percent": {"Pd 4d": 80, "V 3d": 12, "the rest": 8}, "states_at_the_fermi_level_per_eV_per_atom_of_its_element": {"V 3d": 1.98, "Pd 4d": 0.98, "Zn 3d": 0.011}}, "structure": {"cell": {"a": 5.511, "c": 7.75}, "sites": [["V", "1a", 0, 0, 0], ["Pd", "1b", 0, 0, 0.5], ["Pd", "1d", 0.5, 0.5, 0.5], ["Pd", "2e", 0, 0.5, 0.5], ["Pd", "2f", 0, 0.5, 0], ["Pd", "8r", 0.2484, 0.2484, 0.2426], ["Zn", "1c", 0.5, 0.5, 0]], "relaxed_in": "r²SCAN", "starting_structure": "a calculated one from the Alexandria database"}, "ground_state": {"method": "r²SCAN", "program": "our DFT code", "energy_above_hull_meV_per_atom": 18, "magnetic_order": "ferromagnetic"}, "notes_on_the_results": {"notes": ["Within 1.5 eV of the Fermi level the density of states, per eV and atom and averaged over about 0.1 eV, is highest (2.06) at the lower end of that range. Within 1.5 eV of the Fermi level it is lowest (0.27) at +1.20 eV."]}, "run_times": {"this_property": ["Our DFT code, r²SCAN single point with density of states (16 atoms, 245 k-points, 1,296-point k-mesh for the density of states, spin-polarised): 60 s on 16 vCPUs (AMD EPYC)."]}}